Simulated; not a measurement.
{"formula": "ZnIn2SeS3", "space_group": "P1", "property": "electronic permittivity and Born charges", "method": {"name": "HSE06 perturbation theory, with the ions held, on the structure from r²SCAN+rVV10", "program": "dft", "known_error": "In our tests of HSE06 on 19 crystals without moments, the electronic permittivity was typically 2% from the measured one, and at worst 35% too low."}, "notes": ["The indices and the reflectance, at normal incidence, hold well below the gap and above the vibrations, and the polarisability is by Clausius and Mossotti's relation. A single permittivity is a mean over directions, and the single index and the reflectance follow from the mean electronic permittivity. The principal indices are listed lowest first, and the birefringence is their spread.", "Tensors have x along a and y in the plane of a and b, and a Born tensor is that of the atom at its site's listed position, with a row for each direction of the field. An element's sites are numbered in the structure's order.", "The structure's stability wasn't tested in HSE06.", "The remaining notes are on the crystal's structure and ground state.", "The gap in r²SCAN+rVV10 is typically 20 to 30% too narrow, by our tests."], "caution": "Some of these results are doubtful; see the notes after them.", "structure": {"cell": {"a": 5.517, "b": 5.527, "c": 6.79, "alpha": 113.39, "beta": 113.33, "gamma": 90.5}, "sites": [["Zn", "1a", 0, 0, 0], ["In", "1a", 0.5049, 0.492, 0.9967], ["In", "1a", 0.7464, 0.2371, 0.4915], ["Se", "1a", 0.1351, 0.6498, 0.7246], ["S", "1a", 0.3532, 0.3751, 0.2514], ["S", "1a", 0.6205, 0.0905, 0.744], ["S", "1a", 0.9047, 0.8644, 0.2512]], "relaxed_in": "r²SCAN+rVV10", "starting_structure": "a calculated one from the Open Quantum Materials Database"}, "values": {"electronic_permittivity": 5.64, "refractive_index": 2.38, "principal_refractive_indices": [2.366, 2.378, 2.384], "birefringence": 0.018, "reflectance_below_the_gap": 0.166, "electronic_polarisability_Å3_per_formula_unit": 24.8, "electronic_permittivity_tensor": [[5.63, 0.03, 0.01], [0.03, 5.63, -0.02], [0.01, -0.02, 5.67]], "born_charges_e": [{"site": "Zn", "mean": 2.03, "tensor": [[2.14, 0.38, -0.01], [-0.4, 2.09, 0.03], [-0.04, 0.03, 1.85]]}, {"site": "In1", "mean": 2.82, "tensor": [[2.85, -0.55, 0.05], [0.51, 2.93, -0.01], [0.05, -0.04, 2.67]]}, {"site": "In2", "mean": 2.84, "tensor": [[2.57, 0.21, -0.01], [-0.18, 2.59, -0.01], [0.06, 0.04, 3.35]]}, {"site": "Se", "mean": -1.66, "tensor": [[-1.69, 0.39, -0.45], [0.43, -1.58, -0.42], [-0.38, -0.33, -1.69]]}, {"site": "S1", "mean": -1.99, "tensor": [[-1.91, -0.4, -0.43], [-0.39, -2.01, 0.41], [-0.37, 0.45, -2.06]]}, {"site": "S2", "mean": -2.03, "tensor": [[-2.09, 0.38, 0.54], [0.41, -1.97, 0.43], [0.39, 0.29, -2.02]]}, {"site": "S3", "mean": -2.0, "tensor": [[-1.88, -0.42, 0.3], [-0.37, -2.04, -0.44], [0.3, -0.44, -2.09]]}]}, "ground_state": {"method": "r²SCAN+rVV10", "program": "dft", "energy_above_hull_meV_per_atom": 25, "magnetic_order": "none"}, "notes_on_the_results": {"notes": ["Those differ slightly, which adds to the error of any difference between the runs, and can by itself fail a check.", "The field's k-mesh was a little too coarse. So HSE06's response is corrected by two thirds of the change that r²SCAN shows from that mesh to a converged one, since HSE06's electronic permittivity changed by about that share in our tests. Uncorrected, the mean electronic permittivity is 5.50."]}, "run_times": {"this_property": ["HSE06 single point (7 atoms, 36 k-points): 16 s on 16 vCPUs (AMD EPYC).", "HSE06 DFPT permittivity and Born charges with their ground state (7 atoms, 36 k-points): 7.1 min on 16 vCPUs (AMD EPYC).", "r²SCAN DFPT permittivity and Born charges with their ground state (7 atoms, 36 k-points): 38 s on 16 vCPUs (AMD EPYC).", "r²SCAN DFPT permittivity and Born charges with their ground state (7 atoms, 100 k-points, 294-point k-mesh for the density and further k-points of its own for the field's response): 67 s on 16 vCPUs (AMD EPYC).", "Together these used 2.4 vCPU-hours."]}}